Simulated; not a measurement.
{"formula": "Zr3Ag2Ga4", "space_group": "C2/m", "property": "optical response and colour of a metal", "method": {"name": "r²SCAN", "program": "dft", "known_error": "In our tests on 21 metals, its reflectance near 633 nm missed the measured one by 4 percentage points in the median, but by 19 to 28 in copper, TiN and AuAl₂, and in an earlier test by 38 in VN."}, "notes": ["The spectrum is that of independent particles, without local fields or spin–orbit coupling. The free electrons' damping isn't calculated, but taken as 0.1 eV. The transitions between bands are smeared by 0.1 eV, and their lifetimes, which would smooth peaks and dips, are left out.", "A reflectance is a flat surface's at normal incidence, and the colour is that of its mirror reflection in daylight. They and ε are means over polarisations. The film is free-standing and has that mean ε, and the sunlight is AM1.5G. The sphere is far smaller than the wavelength, and a value for a range is a mean over photon energy.", "r²SCAN puts the filled d bands of Ag too high, so any transitions from them begin too low, in a true metal by some tenths of an eV.", "The lowest plasmon is taken as the first energy at which ε₁ rises through zero with an ε₂ under 2, or under 5 if that zero is sharp. The strongest peak of energy loss can lie far higher. Over 8 eV ε₁ often grazes zero, so the plasmon can be many eV wide, and another zero could have counted. Its energy hasn't been tested against measurement."], "structure": {"cell": {"a": 10.018, "b": 4.389, "c": 8.266, "beta": 116.51}, "sites": [["Zr", "2a", 0, 0, 0], ["Zr", "4i", 0.3407, 0, 0.3252], ["Ag", "4i", 0.3719, 0, 0.7068], ["Ga", "4i", 0.062, 0, 0.3958], ["Ga", "4i", 0.2811, 0, 0.9481]], "relaxed_in": "r²SCAN", "starting_structure": "a calculated one from the Alexandria database"}, "values": {"unscreened_plasma_energy_of_free_electrons_eV": 3.34, "least_unscreened_plasma_energy_over_polarisations_eV": 2.71, "polarisation_of_plasmon_and_onset": "in the direction in which the crystal conducts best", "lowest_plasmon_eV": 14.67, "interband_onset_eV": null, "reflectance_percent": {"450 nm": 45, "550 nm": 48, "633 nm": 51, "650 nm": 52}, "permittivity_at_633_nm": {"ε1": 2.9, "ε2": 19}, "interband_ε2": {"0.5 eV": 36, "0.75 eV": 28, "1 eV": 26, "1.25 eV": 25, "1.5 eV": 23, "2 eV": 18, "3 eV": 16, "5 eV": 11}, "colour_CIELAB": {"L*": 75, "a*": 1, "b*": 3, "C*": 3}, "sunlight_absorbed_by_an_opaque_piece_percent": 48, "daylight_through_a_10_nm_film_percent": 26, "width_of_hyperbolic_range_eV": 0.0, "absorption_of_a_small_sphere_in_water_um2_per_um3": {"400 to 700 nm": 13, "700 to 1350 nm": 4.8}, "mean_interband_ε2_from_800_to_2500_nm": 27}, "ground_state": {"method": "r²SCAN", "program": "dft", "energy_above_hull_meV_per_atom": 104, "magnetic_order": "none"}, "notes_on_the_results": {"notes": ["The free electrons' plasma energy is 3.34 eV (4.3 at 49° from a, 2.8 along b and 2.7 at 22° from c). The plasmon is given for light polarised in the direction in which the crystal conducts best. That polarisation's ε₁ first rises through zero at 1.15 eV, but with an ε₂ of 28 that is too damped to count as a plasmon. The lowest zero that is sharp, or has little loss, is the plasmon at 14.67 eV.", "For light polarised in the direction in which the crystal conducts best, the ε₂ of the transitions between bands is already over 1 at 0.3 eV, the lowest energy that is looked at, so no onset is given. A clear window, in which it stays under 1 just above the plasmon, is looked for only where the plasmon lies under 5 eV.", "At 633 nm, by axis, ε is −2.7 + 21i at 43° from a, 4.8 + 19i at 17° from c and 6.6 + 17i along b. Depending on the polarisation, the reflectance runs from 46 to 57%, a contrast of 11 points.", "The absorption of a small sphere of it in water has no strong, clear peak between 0.5 and 5 eV, but rises to 49 μm² per μm³ by 5 eV. The sphere's plasmon needs ε₁ near −3.5 and a small ε₂.", "From 1.75 eV to 2.56 eV, ε₁ is negative for one polarisation and positive for another, and that is the widest of several such stretches. But to count as hyperbolic it has to be larger in size than ε₂ in both, and no such range is 0.05 eV wide. Within that stretch it comes nearest at 1.96 eV, where ε is −2.7 + 21i at 43° from a and 6.6 + 17i along b."]}, "run_times": {"this_property": ["r²SCAN single point with independent-particle optics (9 atoms, 400 k-points, 200-point k-mesh for the optics, 127 bands, k·p interpolation between the k-points): 86 s on 4 vCPUs (AMD EPYC)."]}}